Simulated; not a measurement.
{"formula": "ZrFe", "space_group": "Cmcm", "property": "electric field gradients and quadrupole couplings", "method": {"name": "r²SCAN", "program": "dft", "known_error": "In our tests on 74 crystals, none a known magnet or with a U, 83 quadrupole couplings lay typically 10% from the measured ones, but small ones can be far off, and in four salts with nearly degenerate d orbitals Fe's Mössbauer splittings were mostly 1.6 to 3 times too large."}, "notes": ["The gradients are for atoms at rest. Vzz is the tensor's principal value of largest size. A coupling is the size of eQVzz/h, for the isotope's tabulated quadrupole moment Q (Stone, IAEA, INDC(NDS)-0833, 2021).", "The gradients are those of the magnetic state, whose order, uneven filling of the orbitals or slight distortion can give a site a gradient or an asymmetry that the structure's symmetry forbids. Where it makes a site's atoms differ, the largest is given. An NQR line leaves out the hyperfine field of that order, which would split it.", "The remaining notes are on the crystal's structure and ground state.", "r²SCAN puts the magnetic metals Cr, Fe and Co too low in energy beside many of their compounds, so one that has been made can seem unstable, most of all where that element is among its competing phases.", "r²SCAN can give a metal moments that are too large, or that the real one lacks, and can choose the wrong order."], "caution": "Some of these results are doubtful; see the notes after them.", "structure": {"cell": {"a": 3.447, "b": 10.409, "c": 3.906}, "sites": [["Zr", "4c", 0, 0.1462, 0.25], ["Fe", "4c", 0, 0.4286, 0.25]], "relaxed_in": "r²SCAN", "starting_structure": "a guess, made by putting other elements into a known structure and scaling its cell"}, "values": {"sites": {"Zr": {"Vzz_1e21_V_per_m2": 2.39, "asymmetry": 0.18, "Vzz_axis": "along c", "isotope": "91Zr", "quadrupole_coupling_size_MHz": 10.2, "highest_NQR_line_MHz": 3.04}, "Fe": {"Vzz_1e21_V_per_m2": 6.15, "asymmetry": 0.41}}}, "ground_state": {"method": "r²SCAN", "program": "dft", "energy_above_hull_meV_per_atom": 171, "magnetic_order": "antiferromagnetic"}, "notes_on_the_results": {"notes": ["At Fe, a coarser mesh of k-points may change the gradient by up to a quarter, or by 0.04 × 10²¹ V/m² where it is small.", "The remaining notes are on the crystal's structure and ground state.", "Another structure of this formula, one built by analogy with a form of ZrCo, in space group Pm-3m, lies 52 meV per atom below the crystal."]}, "run_times": {"this_property": ["r²SCAN single point with electric field gradients, 2 runs (8 atoms, spin-polarised): 69 s (1,350 k-points) and 1.8 min (2,808 k-points) on 16 vCPUs (Intel Xeon)."]}}